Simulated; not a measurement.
{"series": "Capture at the levels of O_i in α-Al₂O₃", "what_changes": "the charge", "about": "These values are gathered from the members' own records, and the series may have further members that aren't given here. A pair of members is compared in the methods that have both. The methods disagree on it if two put it in opposite orders, each by more than any stated margin, and it's otherwise too close to tell if one is within that margin. Signs are counted likewise. A percentage is null where the mean size is within the margin. Agreement between methods doesn't show that they're right.", "quantities": [{"quantity": "the level above the valence band, in eV", "methods_and_checks": ["DFT, in supercells of 120 to 224 sites, with the screened hybrid HSE06, r²SCAN with 1/ε∞ of exact exchange (DD-r²SCAN), the middle-range hybrid HISS and plain r²SCAN. Each has its own band edges and its own curves, along the line between the two charges' minima. A small v is a vacancy. HSE06's levels passed their lab check, missing 55 measured ones, mostly in Si, Ge and GaN, by 0.13 eV on average (10% of the gap), while HISS's and r²SCAN's failed it. HSE06's differences within a host missed by 0.14 eV, nearly their own mean size, its only three in oxides were about 0.4 eV too shallow, and no gate oxide or silicon nitride was checked."], "members": [{"member": "(+2/+1)", "note": "Its own record has further notes. It's outside the gap in r²SCAN.", "HSE06": 0.12, "DD-r²SCAN": 1.07, "HISS": 0.53, "r²SCAN": -0.34}, {"member": "(+1/0)", "note": "Its own record has further notes.", "HSE06": 1.23, "DD-r²SCAN": 2.22, "HISS": 1.71, "r²SCAN": 0.55}, {"member": "(0/-1)", "note": "-1 is never the stable charge. Its own record has further notes.", "HSE06": 4.68, "DD-r²SCAN": 5.71, "HISS": 5.42, "r²SCAN": 3.69}, {"member": "(-1/-2)", "note": "-1 is never the stable charge.", "HSE06": 3.83, "DD-r²SCAN": 4.85, "HISS": 4.32, "r²SCAN": 3.14}], "agreement": {"margin": 0.03, "all methods": {"on_each_member's_sign": {"agree": 3}, "on_each_pair's_order": {"agree": 6, "disagree": 0}}, "DD-r²SCAN against HSE06": {"on_each_member's_sign": {"agree": 4, "disagree": 0}, "on_each_pair's_order": {"agree": 6, "disagree": 0}, "mean_difference": 0.998, "mean_absolute_difference_as_percent_of_the_mean_size": 40.5, "mean_absolute_difference_in_changes_between_members_as_percent_of_their_mean_size": 1.7}, "HISS against HSE06": {"on_each_member's_sign": {"agree": 4, "disagree": 0}, "on_each_pair's_order": {"agree": 6, "disagree": 0}, "mean_difference": 0.53, "mean_absolute_difference_as_percent_of_the_mean_size": 21.5, "mean_absolute_difference_in_changes_between_members_as_percent_of_their_mean_size": 6.1}, "r²SCAN against HSE06": {"on_each_member's_sign": {"agree": 3}, "on_each_pair's_order": {"agree": 6, "disagree": 0}, "mean_difference": -0.705, "mean_absolute_difference_as_percent_of_the_mean_size": 28.6, "mean_absolute_difference_in_changes_between_members_as_percent_of_their_mean_size": 9.8}}}, {"quantity": "the mean of the two charges' relaxation energies, in eV", "methods_and_checks": ["DFT, in supercells of 120 to 224 sites, with the screened hybrid HSE06, r²SCAN with 1/ε∞ of exact exchange (DD-r²SCAN), the middle-range hybrid HISS and plain r²SCAN. Each has its own band edges and its own curves, along the line between the two charges' minima. A small v is a vacancy. These missed their lab check: 20 in HSE06, mostly in GaN, were too large by 0.17 eV on average (53% of their mean), as an offset and not a factor, though changes within a host were good to 28%."], "members": [{"member": "(+2/+1)", "note": "Its own record has further notes. HSE06's, HISS's and r²SCAN's rest on an extended curve.", "HSE06": 1.34, "DD-r²SCAN": 1.71, "HISS": 1.78}, {"member": "(+1/0)", "note": "Its own record has further notes. r²SCAN's rests on an extended curve.", "HSE06": 1.64, "DD-r²SCAN": 1.84, "HISS": 1.85}, {"member": "(0/-1)", "note": "-1 is never the stable charge. Its own record has further notes. HSE06's, DD-r²SCAN's, HISS's and r²SCAN's rest on an extended curve.", "HSE06": 3.89, "DD-r²SCAN": 4.19, "HISS": 4.34, "r²SCAN": 3.45}, {"member": "(-1/-2)", "note": "-1 is never the stable charge.", "HSE06": 2.83, "DD-r²SCAN": 3.14, "HISS": 3.11, "r²SCAN": 2.62}]}, {"quantity": "the classical barrier to capturing an electron, in eV, where the level is in the gap and the curves give one under 2.5", "methods_and_checks": ["DFT, in supercells of 120 to 224 sites, with the screened hybrid HSE06, r²SCAN with 1/ε∞ of exact exchange (DD-r²SCAN), the middle-range hybrid HISS and plain r²SCAN. Each has its own band edges and its own curves, along the line between the two charges' minima. A small v is a vacancy. These missed their lab check: half of 16 in HSE06 were 0.12 to 2.3 eV where the measured activation energy is under 0.09, so a high one doesn't show that the real capture is slow."], "members": [{"member": "(+2/+1)", "note": "Its own record has further notes. HSE06's is over 2.5."}, {"member": "(+1/0)", "note": "Its own record has further notes. HSE06's is not found, as the level stops moving."}, {"member": "(0/-1)", "note": "-1 is never the stable charge. Its own record has further notes. HSE06's, DD-r²SCAN's, HISS's and r²SCAN's rest on an extended curve.", "HSE06": 0.07, "DD-r²SCAN": 0.01, "HISS": 0.05, "r²SCAN": 0.03}, {"member": "(-1/-2)", "note": "-1 is never the stable charge."}]}, {"quantity": "the classical barrier to capturing a hole, in eV, where the level is in the gap and the curves give one under 2.5", "methods_and_checks": ["DFT, in supercells of 120 to 224 sites, with the screened hybrid HSE06, r²SCAN with 1/ε∞ of exact exchange (DD-r²SCAN), the middle-range hybrid HISS and plain r²SCAN. Each has its own band edges and its own curves, along the line between the two charges' minima. A small v is a vacancy. These missed their lab check: half of 16 in HSE06 were 0.12 to 2.3 eV where the measured activation energy is under 0.09, so a high one doesn't show that the real capture is slow."], "members": [{"member": "(+2/+1)", "note": "Its own record has further notes. DD-r²SCAN's rests on an extended curve.", "DD-r²SCAN": 0.06}, {"member": "(+1/0)", "note": "Its own record has further notes. HSE06's, DD-r²SCAN's, HISS's and r²SCAN's rest on an extended curve.", "HSE06": 0.03, "DD-r²SCAN": 0.03, "HISS": 0.0}, {"member": "(0/-1)", "note": "-1 is never the stable charge. Its own record has further notes."}, {"member": "(-1/-2)", "note": "-1 is never the stable charge. HSE06's, DD-r²SCAN's and HISS's rest on an extended curve."}]}]}